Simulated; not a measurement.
{"material": "amorphous InGaZnO₄", "defect": "interstitial Au", "method": "These results are calculated by density functional theory, in the hybrid HSE06 unless a key names another functional. The film is modelled by 6 periodic cells, with no surface, which were chosen from 8 for a low energy and a wide gap. First the learned potential PET-MAD-S 1.6 quenched them from the melt at about 60 K/ps, with springs to keep hot anions from pairing. r²SCAN then aged each by keeping whichever of over 100 local disturbances lowered it, and r²SCAN+rVV10 relaxed it to zero stress. Plain r²SCAN then relaxed its atoms once more. Each site is a random hollow of a cell. The film only relaxes about the defect, and isn't melted or annealed with it, so an impurity that was there during growth may be bonded otherwise. The search can move the defect by a bond or more, and to another place at each charge. Our plane-wave PAW DFT code relaxed each charge at fixed volume and spin, first in r²SCAN (500 eV) from distorted starts and from the neighbouring charges' structures, and then in HSE06 (450 eV) from the best of those, at the k-point (¼, ¼, ¼), with Γ too for the band edges. Spin–orbit coupling and zero-point motion are left out. Charged cells have Kumagai and Oba's correction, and vertical levels that of Gake et al., both in our own code, with the film's dielectric constants from perturbation theory in r²SCAN, at Γ in one to three of its cells.", "known_error": "In our tests, mostly on vacancies, H and main-group guests in oxides and nitrides, a site's thermodynamic level in HSE06 moved by 0.05 eV in VASP at the same structures (root mean square), by 0.2 in a cell four times as large, and by 0.2 with 60% more starts, which moved a mean of six sites by 0.1. Most hardly moved, and a few by 1 eV or more. Those starts moved HSE06's vertical levels by 0.4 eV, and formation energies in both HSE06 and r²SCAN by 0.2, apart from two sites in Si₃N₄. Where we compared them, HSE06's gaps of such cells lay from about 1.5 eV under measured ones (SiO₂ and AlN) to about 1 over (Nb₂O₅), so whether a level near an edge is in a real film's gap isn't settled.", "check_against_measurements": "In HSE06, eleven vertical levels in amorphous oxides were 0.9 eV from measured absorption, photoemission and detrapping energies (root mean square), which misses our bar of 0.6, though an absorption also has the attraction that these leave out. The error in a change was 1.2 eV, against 2.1 for predicting none. HSE06's thermodynamic levels in two silicate glasses failed against redox potentials in melts: under 80% of pairs were in order, and changes were worse than predicting none. A melt compensates each charge and these cells don't, and the errors follow the defect's charge, by about 1 eV for each unit.", "definitions": "A level is the Fermi level at which two relaxed charges are equal in energy, whatever barrier lies between them. A vertical level keeps the atoms of its first charge, and has no attraction between electron and hole. Each method's edges are its own highest filled and lowest empty levels of the same cell with nothing added. They can be tail states, and they and the film's own traps can lie on the miscoordinated atoms that a fast quench leaves. U is the level at which a charge gains an electron less that at which it loses one. It is given only at sites where every carrier is on or beside the defect, and the spin on the Au changes in both steps with no bond between anions made or broken, so its mean needn't be the difference of the mean levels. A carrier counts as spread if under about half of it lies in a sphere of 15 atoms' volume. So small a cell can't hold a shallow, hydrogen-like state. A state with no unpaired electron is spin-restricted. Each method has its own state of each charge, which is the lowest that it found, except that one with a spread carrier has to be 0.7 eV lower to count, and one with a carrier trapped elsewhere 0.5 eV. Charges that weren't tried can be lower, as the film itself can trap further carriers. A bond is any contact within 0.45 Å of the covalent radii's sum that no third atom bridges at over 80°. Formation energies have the Fermi level at the method's own valence edge, and exchange atoms with fcc Au. They leave out what the glass itself gained, where undoing the defect shows a gain. If the Au held all the change, its formal valence would be the charge. An atom's spin or share is that in its Voronoi cell.", "charges_tried": ["+3", "+2", "+1", "0", "−1"], "site": "5 of 6", "place_angstrom": [2.67, 7.63, 7.76], "the_host_cells_atoms_by_number_of_bonds_in_r2scan": {"Ga": {"4": 8, "5": 6, "6": 1}, "In": {"5": 9, "6": 6}, "O": {"3": 26, "4": 33, "5": 1}, "Zn": {"4": 9, "5": 6}}, "structure_before_relaxing_made_from_the_r2scan_host": {"lattice_angstrom": [[10.6, -0.059, 0.395], [-0.066, 11.175, 0.141], [0.393, 0.138, 10.858]], "positions_angstrom": {"Ga1": [1.38, 1.58, 4.5], "Ga2": [7.53, 7.0, 7.79], "Ga3": [9.62, 3.79, 11.62], "Ga4": [6.83, 8.03, 1.94], "Ga5": [9.24, 5.79, 5.77], "Ga6": [1.79, 3.6, 10.09], "Ga7": [7.7, 9.01, 9.91], "Ga8": [8.9, 9.95, 2.84], "Ga9": [10.63, 9.94, 10.48], "Ga10": [6.16, 10.02, 4.34], "Ga11": [10.18, 0.3, 7.82], "Ga12": [4.55, 5.73, 8.02], "Ga13": [0.6, 0.94, 1.08], "Ga14": [3.79, 7.86, 2.95], "Ga15": [2.96, 10.73, 3.1], "In16": [4.74, 8.88, 8.29], "In17": [4.04, 1.18, 6.01], "In18": [5.61, 6.95, 5.17], "In19": [6.97, 5.19, 2.85], "In20": [2.23, 6.42, 6.03], "In21": [8.05, 1.34, 9.71], "In22": [6.56, 4.03, 5.97], "In23": [4.73, 2.64, 8.94], "In24": [10.04, 5.07, 8.82], "In25": [2.7, 0.05, 8.93], "In26": [8.59, 1.82, 3.44], "In27": [10.65, 8.45, 7.77], "In28": [0.81, 7.82, 3.64], "In29": [9.82, 7.12, 0.9], "In30": [0.23, 4.5, 3.02], "O31": [0.6, 2.84, 11.37], "O32": [8.21, 6.08, 9.19], "O33": [2.21, 4.14, 2.46], "O34": [0.51, 6.43, 2.05], "O35": [2.48, 11.25, 4.87], "O36": [0.88, 3.6, 8.49], "O37": [1.32, 8.24, 10.39], "O38": [10.33, 5.34, 10.89], "O39": [8.12, 6.76, 2.06], "O40": [5.58, 7.15, 3.04], "O41": [2.74, 2.77, 5.14], "O42": [0.54, 1.57, 6.31], "O43": [2.83, 6.67, 3.99], "O44": [5.39, 4.55, 9.18], "O45": [3.86, 10.44, 7.25], "O46": [8.47, 1.33, 7.61], "O47": [1.84, 1.09, 2.49], "O48": [6.68, 8.7, 5.5], "O49": [3.15, 2.37, 10.46], "O50": [8.86, 3.96, 2.55], "O51": [7.97, 11.05, 4.67], "O52": [1.2, -0.35, -0.07], "O53": [6.78, 8.56, 8.34], "O54": [3.13, 1.77, 7.86], "O55": [9.65, 8.81, 4.06], "O56": [5.58, 0.54, 4.77], "O57": [8.51, 3.34, 10.25], "O58": [6.19, 5.92, 7.02], "O59": [2.16, 9.14, 2.52], "O60": [5.65, 2.38, 6.96], "O61": [4.06, 10.01, 10.06], "O62": [4.07, 7.58, 6.56], "O63": [4.29, 9.35, 4.07], "O64": [10.51, 2.56, 4.36], "O65": [3.48, 7.29, 1.2], "O66": [7.12, 10.67, 10.28], "O67": [7.86, 2.65, 5.19], "O68": [10.95, 5.73, 5.14], "O69": [5.98, 4.92, 0.96], "O70": [9.68, 0.44, 2.34], "O71": [9.35, 9.18, 1.2], "O72": [4.34, 11.2, 1.99], "O73": [1.4, 8.38, 5.66], "O74": [4.21, 7.08, 9.25], "O75": [0.95, 6.62, 7.83], "O76": [9.0, 7.33, 6.73], "O77": [7.11, 1.85, 1.99], "O78": [5.32, 4.84, 4.45], "O79": [6.61, 8.07, 11.09], "O80": [1.01, 10.21, 8.31], "O81": [9.51, 10.02, 7.08], "O82": [9.87, 11.61, 9.85], "O83": [7.02, 9.69, 2.68], "O84": [9.47, 8.56, 9.65], "O85": [2.6, 5.19, 10.42], "O86": [4.55, 2.83, 2.53], "O87": [6.02, 1.85, 10.33], "O88": [9.13, 4.42, 7.02], "O89": [7.72, 5.6, 4.8], "O90": [3.25, 4.88, 7.04], "Zn91": [2.38, 8.95, 0.52], "Zn92": [7.26, 0.97, 6.08], "Zn93": [7.14, 4.77, 10.0], "Zn94": [3.66, 4.05, 3.83], "Zn95": [3.07, 9.4, 5.75], "Zn96": [8.57, 9.28, 5.63], "Zn97": [1.99, 3.18, 6.99], "Zn98": [5.28, 6.62, 10.97], "Zn99": [5.12, -0.26, 0.12], "Zn100": [5.55, 1.21, 2.92], "Zn101": [2.28, 5.76, 1.36], "Zn102": [5.82, 2.95, 1.01], "Zn103": [2.97, 2.49, 1.53], "Zn104": [9.54, 2.65, 6.36], "Zn105": [2.14, 6.77, 9.43], "Au106": [2.67, 7.63, 7.76]}}, "gap_in_hse06_ev": 2.5, "gap_in_r2scan_ev": 1.34, "levels": [{"charges": "+3/+2", "above_valence_edge_in_hse06_ev": 1.9, "below_conduction_edge_in_hse06_ev": 0.61, "above_valence_edge_in_r2scan_ev": 0.94}, {"charges": "+2/+1", "above_valence_edge_in_hse06_ev": 1.28, "below_conduction_edge_in_hse06_ev": 1.22, "above_valence_edge_in_r2scan_ev": 0.36}, {"charges": "+1/0", "above_valence_edge_in_hse06_ev": 2.78, "below_conduction_edge_in_hse06_ev": -0.28, "above_valence_edge_in_r2scan_ev": 1.92, "notes_on_hse06": ["Here it lies above the conduction edge, so charge 0 is at best metastable."]}, {"charges": "0/−1", "above_valence_edge_in_hse06_ev": 2.16, "below_conduction_edge_in_hse06_ev": 0.34, "above_valence_edge_in_r2scan_ev": 1.27}, {"charges": "+3/+1", "above_valence_edge_in_hse06_ev": 1.59, "below_conduction_edge_in_hse06_ev": 0.91, "above_valence_edge_in_r2scan_ev": 0.65}, {"charges": "+1/−1", "above_valence_edge_in_hse06_ev": 2.47, "below_conduction_edge_in_hse06_ev": 0.03, "above_valence_edge_in_r2scan_ev": 1.59}], "vertical_levels": [{"from_charge": "+2", "to_charge": "+3", "above_valence_edge_in_hse06_ev": 0.48, "below_conduction_edge_in_hse06_ev": 2.03}, {"from_charge": "+1", "to_charge": "+2", "above_valence_edge_in_hse06_ev": -0.23, "below_conduction_edge_in_hse06_ev": 2.73, "notes_on_hse06": ["Here it lies within the valence band."]}, {"from_charge": "0", "to_charge": "+1", "above_valence_edge_in_hse06_ev": 1.43, "below_conduction_edge_in_hse06_ev": 1.08}, {"from_charge": "0", "to_charge": "−1", "above_valence_edge_in_hse06_ev": 2.93, "below_conduction_edge_in_hse06_ev": -0.42, "notes_on_hse06": ["Here it lies within the conduction band."]}, {"from_charge": "−1", "to_charge": "0", "above_valence_edge_in_hse06_ev": 1.37, "below_conduction_edge_in_hse06_ev": 1.13}], "u_by_charge_in_hse06_ev": {"+2": -0.61, "+1": 1.5, "0": -0.62}, "states_in_hse06": [{"charge": "+3", "unpaired_electrons": 0, "carriers": "on or beside the defect", "lowest_of_the_charges_tried_at_fermi_levels": "below 1.59 eV", "formation_energy_in_r2scan_ev": 0.31, "correction_included_in_hse06_ev": 1.96, "bonds_of_the_added_Au": "O at 1.98, O at 1.99, O at 1.99, O at 2.01 Å", "other_minima": [{"uncorrected_energy_over_this_in_hse06_ev": 0.1, "unpaired_electrons": 0}], "unpaired_electrons_tried_in_either_method": [0, 2], "starts": {"HSE06": 2, "r²SCAN": 21}, "largest_force_ev_per_angstrom": 0.01, "relaxed_positions_of_atoms_that_moved_over_0.15_angstrom": {"Ga3": [9.4, 3.33, 11.86], "Ga4": [6.7, 8.18, 1.98], "Ga6": [1.68, 3.34, 10.11], "Ga8": [8.92, 9.75, 2.78], "Ga10": [6.07, 10.33, 4.38], "Ga11": [10.1, 0.43, 7.67], "Ga12": [4.53, 5.46, 8.14], "Ga13": [0.66, 0.73, 1.26], "Ga14": [3.75, 7.86, 3.13], "Ga15": [3.47, 10.88, 3.08], "In16": [5.45, 9.65, 7.52], "In17": [4.22, 1.45, 5.61], "In19": [6.91, 5.27, 2.68], "In20": [2.05, 6.29, 6.04], "In21": [8.24, 1.34, 9.85], "In22": [6.7, 4.1, 5.82], "In23": [5.01, 2.11, 8.78], "In24": [9.85, 4.82, 8.85], "In25": [2.7, 0.3, 9.17], "In26": [8.63, 1.55, 3.56], "In27": [10.56, 8.32, 7.77], "In28": [0.55, 7.86, 3.66], "In29": [9.72, 6.96, 0.88], "O31": [0.54, 2.6, 11.45], "O32": [8.09, 5.97, 9.19], "O37": [1.8, 7.94, 10.47], "O38": [10.58, 5.32, 10.8], "O39": [7.98, 6.88, 1.91], "O41": [2.77, 2.86, 4.99], "O43": [3.53, 6.69, 4.62], "O44": [5.31, 4.19, 9.23], "O45": [5.52, 11.16, 6.16], "O47": [2.01, 1.0, 2.53], "O48": [6.47, 8.76, 5.66], "O49": [3.05, 2.1, 10.36], "O50": [8.84, 4.21, 2.5], "O51": [7.79, 11.11, 4.85], "O52": [1.25, -0.51, 0.02], "O53": [6.93, 8.57, 8.41], "O54": [3.26, 1.62, 7.63], "O55": [9.34, 8.63, 4.16], "O56": [5.13, 0.73, 3.42], "O57": [8.69, 3.39, 10.15], "O58": [6.01, 5.93, 7.0], "O59": [2.12, 8.96, 2.93], "O60": [5.69, 2.57, 6.8], "O61": [4.67, 10.9, 9.11], "O62": [3.73, 8.62, 7.07], "O65": [3.45, 7.24, 1.39], "O66": [7.53, 10.67, 10.47], "O69": [5.83, 5.23, 0.78], "O70": [9.89, 0.15, 2.69], "O71": [9.66, 9.05, 1.25], "O72": [3.84, 10.36, 1.32], "O73": [1.27, 8.22, 5.66], "O75": [0.75, 6.43, 7.78], "O77": [7.81, 1.85, 1.66], "O78": [5.5, 4.6, 4.17], "O79": [6.51, 8.42, 11.12], "O80": [1.49, 9.74, 8.52], "O81": [9.66, 10.01, 7.06], "O82": [10.21, 11.52, 9.67], "O84": [9.61, 8.48, 9.72], "O85": [2.76, 4.84, 10.54], "O86": [4.5, 3.08, 1.88], "O87": [6.19, 1.74, 10.45], "O89": [7.67, 5.75, 4.78], "Zn91": [2.38, 9.03, 0.95], "Zn92": [7.23, 1.09, 6.29], "Zn93": [7.11, 4.61, 10.1], "Zn94": [3.76, 4.04, 3.61], "Zn95": [2.79, 9.46, 5.53], "Zn96": [8.42, 9.32, 5.73], "Zn98": [5.25, 7.0, 10.97], "Zn99": [5.29, -0.48, -0.09], "Zn100": [5.86, 1.73, 1.78], "Zn101": [2.16, 5.85, 1.31], "Zn102": [4.27, 4.12, 0.27], "Zn103": [2.76, 2.45, 1.54], "Zn104": [9.63, 2.76, 6.2], "Zn105": [1.65, 6.08, 9.51], "Au106": [2.87, 8.33, 8.83]}}, {"charge": "+2", "unpaired_electrons": 1, "carriers": "on or beside the defect", "formation_energy_in_r2scan_ev": 1.25, "correction_included_in_hse06_ev": 1.07, "bonds_of_the_added_Au": "O at 2.11, O at 2.14, O at 2.14, O at 2.21, Zn at 2.62 Å", "atoms_with_most_spin": [{"atom": "Au106", "spin": 0.48}, {"atom": "O62", "spin": 0.15, "from_the_added_atom_angstrom": 2.1, "bonds": "Zn at 1.96, In at 2.05, Au at 2.14 Å"}, {"atom": "O37", "spin": 0.13, "from_the_added_atom_angstrom": 2.2, "bonds": "Zn at 2.04, Zn at 2.07, Au at 2.21, In at 2.26 Å"}, {"atom": "O80", "spin": 0.11, "from_the_added_atom_angstrom": 2.1, "bonds": "Ga at 2.03, Au at 2.14, In at 2.16, In at 2.29 Å"}], "other_minima": [{"uncorrected_energy_over_this_in_hse06_ev": 0.64, "unpaired_electrons": 1}], "unpaired_electrons_tried_in_either_method": [1], "starts": {"HSE06": 2, "r²SCAN": 22}, "largest_force_ev_per_angstrom": 0.009, "relaxed_positions_of_atoms_that_moved_over_0.15_angstrom": {"Ga3": [9.49, 3.49, 11.77], "Ga6": [1.71, 3.33, 10.08], "Ga10": [6.08, 10.34, 4.34], "Ga11": [10.07, 0.43, 7.71], "Ga12": [4.57, 5.45, 8.15], "Ga13": [0.66, 0.74, 1.24], "Ga15": [3.47, 10.88, 3.04], "In16": [5.4, 9.59, 7.48], "In17": [4.23, 1.44, 5.59], "In19": [6.94, 5.24, 2.7], "In20": [2.11, 6.36, 6.09], "In21": [8.23, 1.35, 9.92], "In22": [6.71, 4.1, 5.83], "In23": [5.0, 2.08, 8.76], "In24": [9.85, 4.82, 8.83], "In25": [2.68, 0.26, 9.13], "In26": [8.62, 1.66, 3.47], "In28": [0.55, 7.85, 3.68], "O31": [0.57, 2.62, 11.42], "O32": [8.09, 5.98, 9.17], "O37": [1.6, 7.85, 10.59], "O38": [10.5, 5.22, 10.87], "O39": [8.03, 6.83, 1.91], "O41": [2.78, 2.85, 4.98], "O43": [3.52, 6.66, 4.56], "O44": [5.32, 4.15, 9.22], "O45": [5.53, 11.13, 6.14], "O46": [8.47, 1.42, 7.74], "O47": [2.01, 1.0, 2.52], "O48": [6.49, 8.75, 5.61], "O49": [3.06, 2.08, 10.33], "O50": [8.85, 4.12, 2.56], "O51": [7.8, 11.14, 4.78], "O52": [1.23, -0.51, 0.03], "O54": [3.25, 1.61, 7.61], "O55": [9.36, 8.68, 4.15], "O56": [5.13, 0.73, 3.37], "O57": [8.68, 3.4, 10.09], "O58": [6.03, 5.92, 6.98], "O59": [2.11, 8.93, 2.92], "O60": [5.69, 2.55, 6.78], "O61": [4.65, 10.88, 9.07], "O62": [3.76, 8.49, 6.91], "O65": [3.46, 7.23, 1.36], "O66": [7.47, 10.67, 10.4], "O69": [5.87, 5.19, 0.79], "O70": [9.89, 0.21, 2.69], "O71": [9.57, 9.1, 1.24], "O72": [3.8, 10.32, 1.27], "O73": [1.26, 8.25, 5.67], "O74": [4.41, 6.9, 9.24], "O75": [0.74, 6.44, 7.81], "O77": [7.83, 1.91, 1.54], "O78": [5.51, 4.59, 4.17], "O79": [6.55, 8.38, 11.13], "O80": [1.39, 9.8, 8.54], "O82": [10.14, 11.56, 9.72], "O84": [9.58, 8.48, 9.72], "O85": [2.76, 4.84, 10.52], "O86": [4.49, 3.08, 1.87], "O87": [6.15, 1.72, 10.45], "O89": [7.69, 5.75, 4.77], "Zn91": [2.32, 8.99, 0.92], "Zn92": [7.25, 1.07, 6.26], "Zn93": [7.11, 4.61, 10.07], "Zn94": [3.76, 4.06, 3.61], "Zn95": [2.81, 9.45, 5.5], "Zn96": [8.42, 9.34, 5.73], "Zn97": [2.13, 3.12, 6.99], "Zn98": [5.3, 6.97, 10.97], "Zn99": [5.25, -0.5, -0.12], "Zn100": [5.87, 1.75, 1.72], "Zn101": [2.13, 5.87, 1.3], "Zn102": [4.28, 4.12, 0.26], "Zn103": [2.75, 2.47, 1.54], "Zn104": [9.62, 2.73, 6.21], "Zn105": [1.64, 6.11, 9.53], "Au106": [2.89, 8.32, 8.86]}}, {"charge": "+1", "unpaired_electrons": 0, "carriers": "on or beside the defect", "lowest_of_the_charges_tried_at_fermi_levels": "above 1.59 eV and below 2.47 eV", "formation_energy_in_r2scan_ev": 1.61, "correction_included_in_hse06_ev": 0.41, "bonds_of_the_added_Au": "O at 2.05, O at 2.06, Zn at 2.57, In at 2.74, Zn at 2.84, Zn at 2.85 Å", "unpaired_electrons_tried_in_either_method": [0, 2], "starts": {"HSE06": 2, "r²SCAN": 18}, "largest_force_ev_per_angstrom": 0.023, "relaxed_positions_of_atoms_that_moved_over_0.15_angstrom": {"Ga7": [7.94, 9.06, 10.09], "Ga8": [8.75, 9.95, 2.73], "Ga11": [10.07, 0.36, 7.66], "Ga12": [4.56, 5.98, 7.85], "Ga15": [2.99, 10.7, 3.25], "In16": [5.35, 9.58, 8.76], "In18": [5.8, 6.92, 5.13], "In20": [2.21, 6.29, 5.97], "In23": [4.74, 2.85, 8.87], "In24": [9.93, 4.92, 8.79], "In25": [2.66, 0.38, 9.3], "In29": [9.7, 7.09, 1.14], "O37": [1.14, 8.21, 10.7], "O39": [7.99, 6.76, 2.14], "O43": [2.71, 6.59, 3.86], "O44": [5.29, 4.79, 9.2], "O45": [4.32, 10.44, 7.19], "O52": [1.06, -0.35, 0.04], "O53": [7.12, 8.72, 8.37], "O55": [9.66, 8.8, 3.85], "O61": [4.09, 10.34, 10.3], "O62": [4.11, 7.28, 6.33], "O66": [6.97, 10.68, 10.11], "O70": [9.54, 0.41, 2.22], "O71": [8.92, 9.18, 0.96], "O72": [4.3, 11.33, 2.14], "O74": [4.5, 7.41, 9.07], "O75": [0.78, 6.48, 7.78], "O80": [1.39, 9.98, 8.5], "O81": [9.86, 10.06, 6.8], "O82": [9.88, 11.47, 9.66], "O83": [6.87, 9.68, 2.63], "O84": [9.61, 8.6, 9.47], "O87": [6.05, 1.97, 10.23], "O88": [8.99, 4.38, 6.98], "Zn95": [3.37, 9.19, 5.94], "Zn99": [5.22, -0.01, 0.33], "Zn100": [5.53, 1.36, 3.03], "Zn105": [1.52, 6.53, 9.61], "Au106": [2.83, 8.52, 8.65]}}, {"charge": "0", "unpaired_electrons": 1, "carriers": "on or beside the defect", "formation_energy_in_r2scan_ev": 3.53, "bonds_of_the_added_Au": "In at 2.60, Zn at 2.70, Zn at 2.77, In at 2.81, In at 2.84 Å", "atoms_with_most_spin": [{"atom": "Au106", "spin": 0.3}, {"atom": "O37", "spin": 0.14, "from_the_added_atom_angstrom": 2.5, "bonds": "Zn at 1.94, Zn at 1.94, In at 2.19 Å"}, {"atom": "O45", "spin": 0.12, "from_the_added_atom_angstrom": 2.5, "bonds": "Zn at 1.97, In at 2.06, In at 2.15 Å"}], "other_minima": [{"uncorrected_energy_over_this_in_hse06_ev": 0.21, "unpaired_electrons": 1, "carriers": "some spread over the cell"}], "unpaired_electrons_tried_in_either_method": [1], "starts": {"HSE06": 2, "r²SCAN": 17}, "largest_force_ev_per_angstrom": 0.04, "relaxed_positions_of_atoms_that_moved_over_0.15_angstrom": {"Ga2": [7.61, 6.95, 7.92], "Ga3": [9.49, 3.67, 11.65], "Ga6": [1.61, 3.75, 10.2], "Ga7": [7.74, 9.36, 9.93], "Ga8": [8.99, 9.77, 2.92], "Ga9": [10.36, 10.08, 10.69], "Ga11": [10.2, 0.4, 7.6], "Ga12": [4.61, 5.93, 7.86], "Ga13": [0.47, 0.96, 1.4], "Ga15": [3.0, 10.65, 3.23], "In16": [5.05, 9.28, 8.64], "In18": [5.8, 6.92, 5.14], "In20": [2.24, 6.26, 5.95], "In21": [7.78, 1.3, 9.69], "In23": [4.68, 2.78, 8.85], "In24": [10.07, 4.92, 8.8], "In25": [2.4, 0.62, 9.46], "In26": [8.44, 1.76, 3.53], "In27": [10.61, 8.25, 7.79], "In29": [9.83, 7.01, 0.75], "O31": [0.48, 2.73, 11.43], "O32": [8.33, 6.01, 9.27], "O36": [0.88, 3.45, 8.54], "O37": [1.42, 8.12, 10.35], "O38": [10.44, 5.1, 10.9], "O39": [8.09, 6.76, 1.89], "O42": [0.56, 1.68, 6.2], "O43": [2.82, 6.52, 3.87], "O44": [5.39, 4.65, 9.06], "O45": [4.2, 10.28, 7.06], "O46": [8.57, 1.31, 7.76], "O49": [3.01, 2.42, 10.44], "O51": [7.84, 11.11, 4.99], "O52": [0.96, -0.34, 0.23], "O53": [6.98, 8.55, 8.39], "O55": [9.63, 8.72, 4.24], "O56": [5.44, 0.57, 4.62], "O58": [6.35, 5.9, 7.01], "O61": [3.73, 10.24, 10.16], "O62": [4.12, 7.25, 6.4], "O66": [6.37, 10.73, 9.56], "O70": [9.62, 0.33, 2.66], "O71": [9.6, 8.99, 1.41], "O73": [1.45, 8.21, 5.63], "O74": [4.41, 7.25, 9.19], "O75": [0.95, 6.42, 7.8], "O79": [6.61, 8.41, 11.11], "O80": [0.46, 11.25, 8.86], "O81": [9.75, 9.96, 7.07], "O82": [8.67, 10.88, 10.68], "O83": [7.11, 9.68, 2.82], "O87": [5.87, 1.98, 10.36], "Zn91": [2.26, 8.97, 0.62], "Zn92": [7.22, 1.07, 6.29], "Zn95": [3.23, 9.11, 5.8], "Zn98": [5.36, 6.8, 10.94], "Zn99": [4.9, -0.12, 0.08], "Zn104": [9.64, 2.78, 6.19], "Zn105": [2.3, 6.72, 9.32], "Au106": [2.23, 9.3, 8.31]}}, {"charge": "−1", "unpaired_electrons": 0, "carriers": "on or beside the defect", "lowest_of_the_charges_tried_at_fermi_levels": "above 2.47 eV", "formation_energy_in_r2scan_ev": 4.79, "correction_included_in_hse06_ev": -0.17, "bonds_of_the_added_Au": "In at 2.55, Zn at 2.63, In at 2.73, Zn at 2.78, In at 2.79 Å", "unpaired_electrons_tried_in_either_method": [0], "starts": {"HSE06": 1, "r²SCAN": 18}, "largest_force_ev_per_angstrom": 0.042, "relaxed_positions_of_atoms_that_moved_over_0.15_angstrom": {"Ga2": [7.63, 6.98, 7.92], "Ga3": [9.47, 3.64, 11.66], "Ga6": [1.59, 3.73, 10.19], "Ga7": [7.71, 9.37, 9.93], "Ga8": [8.92, 9.8, 2.92], "Ga9": [10.29, 10.13, 10.71], "Ga10": [6.11, 10.1, 4.51], "Ga11": [10.18, 0.44, 7.62], "Ga12": [4.61, 5.94, 7.88], "Ga13": [0.45, 0.93, 1.4], "Ga15": [3.0, 10.61, 3.24], "In16": [5.03, 9.31, 8.54], "In18": [5.78, 6.92, 5.14], "In20": [2.26, 6.27, 5.95], "In21": [7.76, 1.31, 9.72], "In23": [4.64, 2.79, 8.84], "In25": [2.33, 0.61, 9.42], "In26": [8.39, 1.76, 3.54], "In29": [9.81, 7.01, 0.79], "O31": [0.45, 2.69, 11.4], "O32": [8.35, 6.04, 9.28], "O33": [2.07, 4.13, 2.31], "O37": [1.4, 7.96, 10.49], "O38": [10.43, 5.08, 10.92], "O39": [8.08, 6.77, 1.91], "O42": [0.55, 1.69, 6.2], "O43": [2.96, 6.33, 3.91], "O44": [5.4, 4.64, 9.05], "O45": [4.55, 10.34, 6.83], "O46": [8.54, 1.34, 7.78], "O49": [2.97, 2.39, 10.42], "O51": [7.78, 11.13, 5.03], "O52": [0.94, -0.38, 0.24], "O53": [6.96, 8.55, 8.39], "O55": [9.59, 8.77, 4.25], "O56": [5.39, 0.62, 4.48], "O58": [6.36, 5.92, 7.02], "O61": [3.7, 10.23, 10.13], "O62": [4.13, 7.27, 6.43], "O66": [6.34, 10.74, 9.53], "O69": [5.99, 5.05, 0.88], "O70": [9.58, 0.35, 2.67], "O71": [9.55, 9.0, 1.43], "O73": [1.48, 8.19, 5.54], "O74": [4.41, 7.26, 9.19], "O75": [0.95, 6.43, 7.78], "O79": [6.6, 8.42, 11.13], "O80": [0.3, 11.45, 8.98], "O81": [9.75, 10.02, 7.05], "O82": [8.58, 10.89, 10.77], "O83": [7.05, 9.71, 2.84], "O86": [4.46, 2.95, 2.41], "O87": [5.84, 1.98, 10.35], "Zn91": [2.22, 8.96, 0.6], "Zn92": [7.2, 1.08, 6.34], "Zn94": [3.62, 4.21, 3.74], "Zn95": [3.21, 9.2, 5.88], "Zn96": [8.52, 9.34, 5.78], "Zn98": [5.35, 6.83, 10.94], "Zn99": [4.86, -0.13, 0.04], "Zn100": [5.43, 1.27, 2.72], "Zn102": [5.75, 3.11, 0.98], "Zn104": [9.65, 2.81, 6.18], "Zn105": [2.29, 6.75, 9.3], "Au106": [2.24, 9.35, 8.32]}}]}